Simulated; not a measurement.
{"formula": "KLiPb2Br6", "space_group": "R3", "property": "relaxed structure and formation energy", "method": {"name": "r²SCAN+rVV10", "program": "dft"}, "notes": ["A learned potential took the relaxation's first steps, and DFT finished it. No distortion of lower symmetry was looked for, except any that an order of spins or orbitals brings, so the crystal may be unstable against one.", "The values with spin–orbit coupling rest on a further run, with no atom moved. All the others leave it out. In our tests on four compounds of Pb, formation energies lay 0.12 eV per atom below measured enthalpies on average without the coupling, and 0.03 below with it.", "The hull is built from a list of measured and predicted phases of these elements, in the same method. Most of those were relaxed by a learned potential and then loosely by DFT, which in a few left the potential's cell as it was.", "Without spin–orbit coupling, which lowers free atoms of Tl, Pb, Bi and Po, the cohesive energy is too high.", "A label such as Pb1 counts that element's sites, in the structure's order.", "The formation energy is relative to bcc K, bcc Li, fcc Pb and solid Br₂.", "Our list of phases has no other structure of this formula, so none was compared.", "Without spin–orbit coupling, the gap in r²SCAN+rVV10 of a halide of Tl or Pb is typically about 10% too narrow.", "With spin–orbit coupling a gap in r²SCAN+rVV10 is usually too narrow, so it needn't be nearer the real one than the gap without."], "values": {"formation_energy_eV_per_atom": -1.331, "energy_above_hull_meV_per_atom": 63, "cohesive_energy_eV_per_atom": 3.1, "band_gap_eV": 3.25, "gap_is_direct": false, "least_direct_gap_eV": 3.36, "density_g_per_cm3": 4.69, "volume_Å3_per_atom": 33.29, "magnetic_order": "none", "formation_energy_with_spin_orbit_eV_per_atom": -1.274, "band_gap_with_spin_orbit_eV": 2.27, "least_direct_gap_with_spin_orbit_eV": 2.3, "dimensions_of_bonding": 3, "is_polar": true, "nearest_neighbours_Å": {"Li–Br": 2.79, "Pb–Br": 2.98, "K–Br": 3.13}, "neighbours": {"K": "6 Br (3 at 3.13 and 3 at 3.29 Å) [KBr₆ octahedron, angles 81 to 103°]", "Li": "6 Br (3 at 2.79 and 3 at 2.81 Å) [LiBr₆ octahedron, angles 84 to 95°]", "Pb1": "6 Br (3 at 3.02 and 3 at 3.04 Å) [PbBr₆ octahedron, angles 76 to 102°]", "Pb2": "6 Br (3 at 2.98 and 3 at 3.07 Å) [PbBr₆ octahedron, angles 79 to 98°]", "Br1": "1 Li at 2.79 Å, 2 Pb at 3.02 and 3.07 Å and 1 K at 3.29 Å", "Br2": "1 Li at 2.81 Å, 2 Pb at 2.98 and 3.04 Å and 1 K at 3.13 Å"}, "shortest_distances_of_other_pairs_Å": {"Li–Pb": 3.94, "K–Pb": 3.97}, "lowest_mixture_of_other_formulas": [{"formula": "KPb2Br5", "space_group": "P2_1/c", "share_of_atoms": 0.8, "formation_energy_eV_per_atom": -1.308, "structure_is_from": "the Materials Project"}, {"formula": "LiBr", "space_group": "Fm-3m", "share_of_atoms": 0.2, "formation_energy_eV_per_atom": -1.736, "structure_is_from": "the Materials Project"}], "energy_above_that_mixture_meV_per_atom": 63}, "structure": {"cell": {"a": 7.549, "c": 20.237}, "sites": [["K", "3a", 0, 0, 0], ["Li", "3a", 0, 0, 0.4875], ["Pb", "3a", 0, 0, 0.2928], ["Pb", "3a", 0, 0, 0.8036], ["Br", "9b", 0.0086, 0.363, 0.2262], ["Br", "9b", 0.0221, 0.7255, 0.3988]], "relaxed_in": "r²SCAN+rVV10", "before_relaxation": {"source": "a calculated one from the Alexandria database", "space_group": "R3", "cell": {"a": 7.678, "c": 20.695}, "sites": [["K", "3a", 0, 0, 0], ["Li", "3a", 0, 0, 0.4825], ["Pb", "3a", 0, 0, 0.2913], ["Pb", "3a", 0, 0, 0.8019], ["Br", "9b", 0.0024, 0.3542, 0.2229], ["Br", "9b", 0.0265, 0.7304, 0.3969]]}}, "notes_on_the_results": {"notes": ["Through its 6 Br, Li shares a face with 1 Pb, edges with 3 Pb, and corners with 3 Pb. Through its 6 Br, Pb1 shares a face with 1 Li, and corners with 3 Li and 6 Pb (Pb–Br–Pb 124 to 139°). Through its 6 Br, Pb2 shares edges with 3 Li, and corners with 6 Pb (Pb–Br–Pb 124 to 139°). That count leaves out K.", "No moments survive from a start with parallel spins.", "The band gap is indirect, from Γ to a point near k = (0.25, −0.2, 0.48). At their nearest, the two edges' k-points lie 0.27 Å⁻¹ apart. The least direct gap lies at a point near k = (0.07, −0.04, 0.18). Here k is in the reciprocal axes of the conventional cell."], "on_the_method": {"known_error": "On compounds with a large volume per atom in our tests, it missed measured formation enthalpies by 0.06 eV per atom and volumes by 1.7% on average. Its competing phases and elements may have used any of our builds. Put on one zero, their energies agreed within 0.13 meV per atom in nine of ten, but about one magnetic run in fifty ended in another state."}}, "run_times": {"relaxation_and_ground_state": ["The learned potential PET-MAD, first guess at the structure, which DFT may not use (10 atoms): 16 s on 4 vCPUs (AMD EPYC).", "r²SCAN+rVV10 single point, 3 runs (10 atoms): from 6 s (25 k-points) to 16 s (5×5×5 k-mesh) on 4 vCPUs (Intel Xeon), summing to 36 s.", "r²SCAN+rVV10 relaxation (10 atoms, 3×3×3 k-mesh, 6 steps): 12 s on 4 vCPUs (Intel Xeon).", "r²SCAN+rVV10 single point with band energies, 2 runs (10 atoms, 3×3×3 k-mesh): 7 s (bands at 51 k-points) and 15 s (bands at 55 k-points) on 16 vCPUs.", "r²SCAN+rVV10 single point with band energies, 4 runs (10 atoms, 3×3×3 k-mesh): from 8 s (bands at 7 k-points) to 16 s (bands at 30 k-points) on 4 vCPUs (Intel Xeon), summing to 42 s.", "r²SCAN+rVV10+SOC single point with band energies, 2 runs (10 atoms, 25 k-points): 9 s (with a search for the band edges over many further k-points) and 30 s (bands at 11 k-points) on 16 vCPUs (Intel Xeon).", "Together these used 23 vCPU-minutes."]}}